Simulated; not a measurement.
{"formula": "Bi12TiO20", "space_group": "I23", "property": "relaxed structure and ground state", "method": {"name": "BEEF-vdW", "program": "VASP 6.6.1", "in_general": "The crystal is relaxed with density functional theory in VASP, a plane-wave PAW code, using BEEF-vdW, a nonlocal van der Waals functional that was trained on molecules, solids and surfaces, with spin. DFT starts from a learned potential's guess (PET-MAD or PET-OMat) where that lies near the starting structure, and from the starting structure too where the guess goes far. A few collinear magnetic orders are tried wherever a moment survives, and the relaxation keeps the starting symmetry unless such an order lowers it. All this is at 0 K, for perfectly ordered crystals, without zero-point energy, spin–orbit coupling or a Hubbard U. VASP gives the energies, forces and stresses, and our own optimiser moves the atoms and the cell, with the stress corrected for the finite cutoff.", "caveats": ["Spin–orbit coupling, which is left out, may narrow this gap. In our tests on 266 insulators with bismuth, pooled over methods from PBE and r²SCAN to hybrids and G₀W₀, it took 0.45 eV off the gap in the median, and up to 1.7."]}, "structure": {"cell": {"a": 10.413}, "sites": [["Bi", "24f", 0.0159, 0.1787, 0.3177], ["Ti", "2a", 0, 0, 0], ["O", "8c", 0.1928, 0.1928, 0.1928], ["O", "8c", 0.3977, 0.3977, 0.3977], ["O", "24f", 0.0128, 0.3676, 0.7475]], "relaxed_in": "BEEF-vdW", "starting_structure": "a calculated one from the Materials Project", "before_relaxation": {"space_group": "I23", "cell": {"a": 10.18}, "sites": [["Bi", "24f", 0.0148, 0.1766, 0.3195], ["Ti", "2a", 0, 0, 0], ["O", "8c", 0.1941, 0.1941, 0.1941], ["O", "8c", 0.3961, 0.3961, 0.3961], ["O", "24f", 0.0114, 0.3679, 0.7515]]}}, "values": {"volume_Å3_per_atom": 17.1, "density_g_per_cm3": 8.46, "formation_energy_eV_per_atom": -1.408, "band_gap_eV": 2.52, "least_direct_gap_eV": 2.87, "magnetic_order": "none"}, "notes_on_the_results": {"notes": ["Relaxed Bi₁₂TiO₂₀: space group I23, 33 atoms in the primitive cell, 17.10 Å³ per atom, 8.46 g/cm³", "Neighbours: Bi has 5 O (3 at 2.10 to 2.26 and 2 at 2.65 to 2.68 Å) [1 more O at 3.21 Å]. Ti has 4 O at 1.84 Å [TiO₄ tetrahedron]. O1 has 3 Bi at 2.26 Å. O2 has 1 Ti at 1.84 Å and 3 Bi at 2.68 Å. O3 has 3 Bi (1 at 2.10, 1 at 2.26 and 1 at 2.65 Å, the nearest two 121° apart). The shortest Bi–Bi distance is 3.74 Å and Bi–Ti 3.80 Å.", "Formation energy: −1.408 eV per atom, from rhombohedral Bi (space group R-3m), hcp Ti (space group P6_3/mmc) and O₂ molecules.", "Magnetism: no moments survive from a start with parallel spins.", "Band gap (BEEF-vdW): 2.52 eV, indirect, from Γ to H. The least direct gap is 2.87 eV, at a point near k = (0.6, 0.07, 0). Spin–orbit coupling, which is left out, may narrow this gap. In our tests on 266 insulators with bismuth, pooled over methods from PBE and r²SCAN to hybrids and G₀W₀, it took 0.45 eV off the gap in the median, and up to 1.7. Here k is in the reciprocal axes of the conventional cell."]}, "run_times": {"this_calculation": ["The learned potential PET-MAD, first guess at the structure, which DFT may not use (33 atoms): 13 s on 4 vCPUs (AMD EPYC).", "VASP, BEEF-vdW single point (33 atoms, 2×2×2 k-mesh, spin-polarised, light settings): 30 min on 32 vCPUs (AMD EPYC).", "The learned potential PET-OMat, finite-difference Hessian to precondition DFT's relaxation, 2 runs (33 atoms): 5 s each on 4 vCPUs (AMD EPYC).", "VASP, BEEF-vdW relaxation, 2 runs (33 atoms): 7.3 min (32 k-points, 3 steps) and 7.7 min (2×2×2 k-mesh, 4 steps) on 32 vCPUs.", "VASP, BEEF-vdW single point with band energies (33 atoms, 3×3×3 k-mesh, bands at 76 k-points): 17 min on 32 vCPUs (AMD EPYC).", "Together these used 33 vCPU-hours."]}}